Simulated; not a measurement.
{"formula": "Ta4V9", "space_group": "R-3m", "property": "magnetic moments under pressure", "method": {"name": "r²SCAN, from cells of slightly less and more volume with the shape and atoms relaxed, at 0 K", "program": "dft", "known_error": "In our tests of r²SCAN on three strongly magnetic metals, the net moment's fall with pressure was within 12% of the measured one in two of them, but three times too small in YFe₂, and in 29 crystals whose d ln m/d ln V was 1 or more, another meta-GGA found no magnetic order in half, and typically differed by a factor of two in the rest."}, "notes": ["The values leave out spin–orbit coupling.", "The remaining notes are on the crystal's structure and ground state.", "r²SCAN can give a metal moments that are too large, or that the real one lacks, and can choose the wrong order."], "caution": "The crystal's structure or ground state is in some doubt; see the notes after the results.", "values": {"log_moment_slope_with_log_volume": 7.15, "hydrostatic_bulk_modulus_GPa": 195}, "structure": {"cell": {"a": 4.956, "c": 27.404}, "sites": [["Ta", "6c", 0, 0, 0.1673], ["Ta", "6c", 0, 0, 0.3522], ["V", "3a", 0, 0, 0], ["V", "6c", 0, 0, 0.4567], ["V", "18h", 0.1657, 0.8343, 0.7424]], "relaxed_in": "r²SCAN", "starting_structure": "a calculated one from the Open Quantum Materials Database"}, "ground_state": {"method": "r²SCAN", "program": "dft", "energy_above_hull_meV_per_atom": 69, "magnetic_order": "ferromagnetic", "kind_of_order_is_decided_in_this_method": false}, "notes_on_the_results": {"notes": ["With 2% less and more volume (steps of 0.02 in ln V), and the shape and atoms relaxed, in the same magnetic order, the pressure changes by +4.06 and −3.73 GPa, which is a bulk modulus of 195 GPa. Each 1% of volume changes a by 0.32% and c by 0.35%.", "The integral of the spin density's size, which is 0.24 μB per atom, changes by −13.14% when squeezed and by +15.48% when stretched, so d ln m/d ln V is 7.15. The net moment changes by +0.007 and −0.016 μB per formula unit.", "The remaining notes are on the crystal's structure and ground state.", "The magnetic order is undecided, since the lowest states are too close to rank with confidence."]}, "run_times": {"this_property": ["r²SCAN relaxation in a fixed cell, 7 runs (13 atoms, 500 k-points, spin-polarised): from 25 s to 93 s (both of those: 3 steps) on 16 vCPUs, summing to 6.0 min."]}}